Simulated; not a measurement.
{"formula": "Sr2GdCu2GaO7", "space_group": "Ima2", "property": "refractive index and optical absorption", "method": {"name": "r²SCAN by independent particles, moved to HSE06's gap, without excitons, local fields, phonons or spin–orbit coupling", "program": "dft", "known_error": "We have no test on magnets, and in our tests on 54 other crystals with direct gaps over 1.2 eV, it missed the refractive index measured below the gap by 3% on average."}, "notes": ["The onsets share the error of HSE06's gap. In our tests on 44 magnetic insulators of 3d metals, HSE06 missed the measured gap, mostly an edge of absorption, by 0.7 eV on average, and was usually too wide.", "Coordinates of k are in the reciprocal axes of the conventional cell.", "The remaining notes are on the crystal's structure and ground state.", "r²SCAN can choose the wrong magnetic order, or give one to a crystal that really has none."], "caution": "Some of these results are doubtful; see the notes after them.", "structure": {"cell": {"a": 22.939, "b": 5.489, "c": 5.39}, "sites": [["Sr", "8c", 0.1514, 0.0159, 0], ["Gd", "4a", 0, 0, -0.0029], ["Cu", "8c", 0.0727, 0.5008, -0.0031], ["Ga", "4b", 0.25, 0.57, 0.0386], ["O", "4b", 0.25, 0.6194, 0.3872], ["O", "8c", 0.0635, 0.2477, 0.7489], ["O", "8c", 0.066, 0.7511, 0.2455], ["O", "8c", 0.1764, 0.0432, 0.4747]], "relaxed_in": "r²SCAN", "starting_structure": "a calculated one from the Open Quantum Materials Database"}, "values": {"refractive_index_at_long_wavelengths": 2.12, "electronic_permittivity": 4.51, "refractive_index_at_589_nm": 2.25, "refractive_index_at_589_nm_by_polarisation": {"along a": 1.96, "along b": 2.4, "along c": 2.37}, "birefringence_at_long_wavelengths": 0.31, "birefringence_at_589_nm": 0.438, "abbe_number": 9.8, "onset_of_direct_absorption_at_1_per_μm_eV": 3.4, "onset_above_band_gap_eV": 0.65, "onset_of_direct_absorption_at_10_per_μm_eV": 3.5, "direct_absorption_at_589_nm_per_μm": 0, "efficiency_of_an_ideal_solar_cell_0.5_μm_thick_by_direct_absorption_percent": 1.3}, "ground_state": {"method": "r²SCAN", "program": "dft", "energy_above_hull_meV_per_atom": 0, "magnetic_order": "antiferromagnetic", "kind_of_order_is_decided_in_this_method": false}, "notes_on_the_results": {"notes": ["Every transition is moved up by 2.25 eV, which makes the least direct gap 3.39 eV, as in HSE06. The band gap in HSE06 is 2.75 eV, and without phonons nothing is absorbed between the two.", "The transition across r²SCAN's least direct gap, at the zone-boundary point k = (0, 0.5, 0.5), is weak: its Kane energy 2|p|²/m is 0.06 eV, as a mean over polarisations (0.18 along a, 0.00 along b and 0.00 along c). No transition at that point up to 3.0 eV higher has a mean Kane energy of 1 eV.", "The polarisations' onsets lie close together: their spread, from where one reaches 1 per μm to where all do, is 0.02 eV.", "Up to 10 eV, the mean ε₂, smoothed, has peaks of 11 at 3.6 eV and 2.6 at 7.3 eV.", "Sunlight (AM1.5G) offers 3.6 mA/cm² above the band gap of 2.75 eV, of which a film 500 nm thick on a mirror, with no reflection at its front, absorbs 0.6 by direct transitions. With only the radiative loss of a perfect absorber with that gap, a film's efficiency would be 1.3%. With so indirect a gap a real film also absorbs with a phonon's help, as silicon does, and could be far more efficient. That is as uncertain as the absorption near the edge.", "The shift exceeds the gap that it corrects, so the strength of the absorption near the edge is uncertain. Where that absorption is strong, the index is uncertain too, even at long wavelengths. In a magnet one shift for all transitions is crude, and those within an ion's own shell, which colour many such crystals, are missing. r²SCAN misplaces the f levels of Gd, so the transitions from or to them are unreliable.", "The remaining notes are on the crystal's structure and ground state.", "The magnetic order is undecided, since the lowest states are too close to rank with confidence.", "Without a U, the gap in r²SCAN of a compound with moments on an open d shell can be several times too narrow."]}, "run_times": {"this_property": ["HSE06 single point with band energies (26 atoms, 25 k-points, bands at 7 k-points, spin-polarised): 3.3 min on 16 vCPUs (AMD EPYC).", "r²SCAN single point with independent-particle optics, 2 runs (26 atoms, 147 k-points, spin-polarised): 4.8 min (1 k-point for the optics, 77 empty bands) and 3.2 h (119 empty bands) on 16 vCPUs (AMD EPYC).", "Together these used 54 vCPU-hours."]}}